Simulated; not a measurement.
{"material": "amorphous SiO₂/largely crystalline HfO₂ with an oxide layer of 50% Be and 50% Zr", "family": "dipole layers between amorphous silica and largely crystalline hafnia", "design": {"dopant": "Zr", "codopant": "Be", "share": 50}, "added_cations_1e14_per_cm2": {"Be": 3.63, "Zr": 3.63}, "method": "Learned potentials made this structure. NEP89 quenched the two films, and PET-MAD relaxed them, and then, with every mass set to 25 u, melted the middle of the stack at 5000 K, held it at 3200 K for 4.5 ps, cooled it to 1400 K in 9 ps and then to 100 K, and relaxed it. r²SCAN at 500 eV (PAW, Γ point, dipole correction) then relaxed it for up to 12 steps, towards 0.12 eV/Å. Atoms tagged 0 stayed where the potentials put them, and those tagged 2 moved as one body. The undoped stacks' and crystalline oxides' values were calculated beforehand in the DFT code, with the same PAW files. A threshold shift is the vacuum step of a blank, which is the same stack with a layer of HfO₂, less this stack's.", "check_against_measurements": "This method missed its check: for six elements, differences between mean shifts were 0.32 V off, where 0.25 was allowed and predicting no change gives 0.44. That supports a large change's direction, and not its size. The other quantities are unchecked. No measured shift was compared for Be. No measured shift was compared for Zr.", "limits": "There is no silicon channel, gate metal or fixed charge, and the layer was put at the interface by hand. The potentials have no explicit long-range electrostatics. PET-MAD's energies favour large dipoles more than r²SCAN's do, so it probably exaggerates differences between layers. The slab's free faces can set its gap. The melt's height is fixed by an assumed volume for each oxide, which the added thickness mostly repeats.", "note": "This is one small glass. Its step scatters from glass to glass by 0.6 to 1.2 V, depending on the layer, so only the mean of many is a prediction. A state's shares are as the DFT code divides it among the atoms, and another division would give other shares.", "zero_of_the_shifts": "The blank only adds HfO₂ to HfO₂, which should shift nothing, yet its vacuum step lies 0.26 ± 0.05 V from that of the stack with no layer, for an unknown cause. So the zero of these shifts is unsure by about that much, and those from the blank were mostly more negative than the measured ones.", "threshold_shift_of_all_cells_V": {"mean": 0.034, "standard_error": 0.067, "cells": 128, "mean_from_the_stack_with_no_layer": 0.299}, "r2SCAN": {"vacuum_step_hafnia_less_silica_eV": -2.042, "slab_gap_eV": 3.472, "highest_filled_state_shares": {"O": 0.95, "Si": 0.03, "Hf": 0.0, "Be": 0.02, "Zr": 0.0}, "lowest_empty_state_shares": {"O": 0.38, "Si": 0.0, "Hf": 0.61, "Be": 0.01, "Zr": 0.0}, "threshold_shift_V": 1.076, "largest_force_left_eV_per_angstrom": 0.087, "dopants": {"Be": {"effective_coordination_number": 2.91, "oxygen_bond_angstrom": 1.547, "share_of_its_oxygens_on_Si": 0.33, "share_of_its_oxygens_on_Hf": 0.67}, "Zr": {"effective_coordination_number": 4.97, "oxygen_bond_angstrom": 2.062, "share_of_its_oxygens_on_Si": 0.42, "share_of_its_oxygens_on_Hf": 0.63}}, "Si_O_Si_bridges": 40, "oxygens_on_one_Si": 16, "O_O_bonds": 0}, "HSE06_on_that_structure": {"vacuum_step_hafnia_less_silica_eV": -2.182, "slab_gap_eV": 4.603}, "structure_from_the_learned_potentials": {"cell_angstrom": [10.5, 10.5, 28.0], "elements": "O Si Si Si O O O Si O O O O O O O Si O O Si Si O O Si O O Si O O Si O Si O Si O Si O O O Si O O O O O Si Si O O O Si O O O O Si O O Si O O O O O Si O Si O Si Si Si O O O O Hf O O O Hf Hf O Hf O Hf Hf O O Hf O O O O Hf O O O O Hf Hf O O O Hf O O Hf O O O O Hf O Hf Hf O O Hf Hf Hf O O O O O O O O O Hf O O Hf Hf Hf Hf O O O O Hf O O O O O O Be O O O Be Zr Be O O Be O O Zr O Zr Zr O O", "tags": "00010101100101010011101101110001011110000001000010010101011110101100010112121211111222221212111212222222112122211212121121221211112122121122211111111111111111111111", "positions_angstrom": [[7.743, 0.365, 5.379], [9.655, 6.299, 7.998], [7.18, 1.645, 6.254], [8.209, 6.531, 10.709], [1.966, 5.513, 5.581], [2.793, 3.808, 9.63], [10.245, 7.582, 7.213], [2.03, 9.132, 10.102], [1.241, 10.425, 10.672], [6.762, 8.245, 5.185], [7.498, 1.3, 7.832], [9.443, 1.0, 9.946], [8.402, 5.485, 7.347], [5.523, 10.389, 16.288], [0.429, 5.288, 7.919], [8.152, 0.68, 10.84], [3.124, 0.401, 6.605], [3.268, 7.054, 7.343], [8.815, 4.801, 18.12], [2.327, 3.197, 11.097], [6.743, 6.778, 10.113], [9.973, 4.476, 5.628], [5.374, 6.183, 10.74], [4.972, 7.086, 12.019], [5.882, 6.712, 7.172], [0.932, 7.234, 11.79], [8.202, 7.541, 12.093], [7.209, 10.184, 9.946], [1.796, 0.036, 7.475], [5.55, 1.588, 6.055], [4.544, 6.226, 7.93], [1.092, 7.828, 10.281], [3.195, 3.532, 8.022], [9.201, 6.765, 9.472], [1.493, 4.162, 13.9], [7.393, 2.002, 11.31], [10.322, 6.088, 11.812], [1.057, 1.199, 8.37], [6.973, 10.341, 8.381], [4.412, 6.795, 5.045], [4.245, 4.676, 7.548], [9.366, 8.758, 5.193], [4.045, 2.17, 8.131], [5.469, 4.625, 11.151], [7.913, 9.271, 5.774], [8.308, 4.665, 5.95], [7.144, 5.593, 5.146], [2.264, 9.379, 8.521], [3.423, 2.291, 11.847], [2.872, 6.86, 5.766], [5.365, 10.351, 8.023], [4.374, 6.429, 9.509], [7.734, 9.245, 7.422], [3.337, 8.934, 11.059], [6.051, 6.814, 5.56], [0.918, 2.476, 10.717], [7.751, 3.126, 5.924], [7.94, 8.972, 12.894], [2.897, 4.269, 14.718], [3.645, 8.536, 13.747], [8.716, 6.092, 15.295], [1.903, 3.441, 7.01], [8.915, 8.922, 14.21], [0.908, 4.65, 6.487], [1.772, 4.166, 12.321], [3.575, 7.863, 12.274], [0.64, 10.018, 6.504], [0.274, 8.526, 6.013], [4.538, 0.976, 7.173], [0.539, 1.161, 9.911], [1.712, 7.989, 5.375], [8.573, 10.219, 12.086], [1.012, 3.908, 19.29], [2.277, 5.832, 21.134], [0.414, 2.165, 18.327], [10.25, 2.337, 20.927], [6.855, 5.276, 13.66], [2.278, 9.333, 21.136], [4.993, 2.075, 18.875], [5.427, 5.737, 18.67], [8.997, 1.496, 18.867], [1.532, 5.798, 18.828], [9.978, 5.991, 18.048], [3.744, 9.331, 22.534], [6.408, 0.588, 21.432], [7.524, 2.34, 21.135], [4.996, 5.838, 20.95], [6.408, 7.586, 21.432], [1.266, 0.618, 19.232], [5.039, 0.585, 22.907], [2.0, 2.585, 17.024], [7.854, 4.088, 22.951], [2.453, 9.517, 18.475], [5.924, 3.908, 19.307], [10.226, 1.257, 16.556], [7.521, 9.338, 21.137], [9.505, 3.747, 17.027], [3.744, 2.331, 22.534], [9.001, 2.336, 22.515], [10.293, 7.587, 22.881], [7.852, 0.589, 22.95], [10.249, 5.836, 20.927], [3.743, 5.832, 22.532], [4.996, 9.337, 20.951], [2.115, 10.178, 16.701], [1.771, 1.128, 15.406], [2.596, 7.581, 22.95], [7.877, 9.786, 17.591], [2.596, 4.082, 22.95], [5.039, 7.583, 22.907], [1.164, 0.582, 21.415], [1.768, 5.708, 16.822], [10.497, 6.491, 16.111], [1.164, 4.081, 21.412], [0.582, 8.398, 12.816], [2.595, 0.581, 22.955], [9.065, 2.681, 15.315], [9.001, 5.835, 22.514], [3.253, 4.213, 16.644], [4.038, 8.401, 17.786], [10.294, 4.083, 22.883], [1.554, 7.741, 19.229], [10.291, 0.586, 22.882], [5.039, 4.085, 22.908], [6.177, 7.587, 19.203], [4.997, 2.338, 20.951], [6.501, 0.75, 19.172], [5.573, 2.466, 13.541], [5.669, 9.356, 18.258], [10.398, 8.376, 16.42], [2.278, 2.33, 21.136], [6.733, 5.562, 15.613], [1.163, 7.583, 21.412], [9.0, 9.336, 22.515], [5.875, 1.799, 15.405], [7.523, 5.837, 21.135], [8.791, 3.541, 13.516], [7.872, 1.038, 15.237], [7.854, 7.586, 22.949], [6.408, 4.087, 21.433], [10.249, 9.336, 20.927], [4.062, 0.29, 18.815], [0.329, 0.039, 14.499], [7.105, 3.406, 15.741], [4.737, 2.623, 16.968], [8.669, 4.022, 19.488], [10.415, 9.397, 13.614], [4.982, 5.317, 16.677], [6.447, 9.286, 13.4], [6.155, 7.504, 15.735], [7.974, 0.46, 18.555], [5.199, 8.922, 14.884], [8.734, 2.58, 19.918], [8.155, 5.039, 11.376], [0.484, 5.418, 14.33], [4.053, 2.019, 13.183], [3.443, 5.059, 18.646], [7.402, 5.486, 17.67], [9.044, 5.517, 13.261], [0.713, 2.836, 14.533], [9.25, 9.97, 16.013], [6.765, 3.637, 12.242], [3.605, 1.32, 14.545], [2.42, 6.734, 12.228]]}, "structure_after_r2SCAN": {"cell_angstrom": [10.5, 10.5, 28.0], "elements": "O Si Si Si O O O Si O O O O O O O Si O O Si Si O O Si O O Si O O Si O Si O Si O Si O O O Si O O O O O Si Si O O O Si O O O O Si O O Si O O O O O Si O Si O Si Si Si O O O O Hf O O O Hf Hf O Hf O Hf Hf O O Hf O O O O Hf O O O O Hf Hf O O O Hf O O Hf O O O O Hf O Hf Hf O O Hf Hf Hf O O O O O O O O O Hf O O Hf Hf Hf Hf O O O O Hf O O O O O O Be O O O Be Zr Be O O Be O O Zr O Zr Zr O O", "tags": "00010101100101010011101101110001011110000001000010010101011110101100010112121211111222221212111212222222112122211212121121221211112122121122211111111111111111111111", "positions_angstrom": [[7.743, 0.365, 5.379], [9.655, 6.299, 7.998], [7.18, 1.645, 6.254], [8.225, 6.652, 10.635], [1.966, 5.513, 5.581], [2.865, 3.792, 9.613], [10.245, 7.582, 7.213], [2.026, 9.055, 10.087], [0.953, 10.161, 10.585], [6.762, 8.245, 5.185], [7.498, 1.3, 7.832], [9.488, 1.246, 9.979], [8.402, 5.485, 7.347], [6.089, 10.448, 16.224], [0.429, 5.288, 7.919], [8.19, 0.782, 10.798], [3.124, 0.401, 6.605], [3.268, 7.054, 7.343], [9.376, 4.784, 17.953], [2.666, 3.03, 11.046], [6.788, 6.85, 9.992], [9.973, 4.476, 5.628], [5.429, 6.322, 10.696], [5.182, 7.354, 11.908], [5.882, 6.712, 7.172], [1.23, 6.919, 11.701], [8.365, 7.64, 11.985], [7.294, 10.215, 9.931], [1.796, 0.036, 7.475], [5.55, 1.588, 6.055], [4.544, 6.226, 7.93], [1.336, 7.611, 10.24], [3.195, 3.532, 8.022], [9.283, 6.85, 9.461], [1.948, 4.056, 13.786], [7.376, 2.095, 11.192], [10.752, 5.667, 11.587], [1.057, 1.199, 8.37], [6.973, 10.341, 8.381], [4.412, 6.795, 5.045], [4.245, 4.676, 7.548], [9.366, 8.758, 5.193], [4.045, 2.17, 8.131], [5.527, 4.79, 11.189], [7.913, 9.271, 5.774], [8.308, 4.665, 5.95], [7.144, 5.593, 5.146], [2.264, 9.379, 8.521], [3.873, 2.181, 11.693], [2.872, 6.86, 5.766], [5.365, 10.351, 8.023], [4.378, 6.485, 9.502], [7.734, 9.245, 7.422], [3.28, 9.064, 11.154], [6.051, 6.814, 5.56], [1.294, 2.186, 10.842], [7.751, 3.126, 5.924], [8.092, 9.049, 12.857], [3.362, 4.182, 14.578], [3.839, 8.542, 13.812], [9.209, 6.086, 15.116], [1.903, 3.441, 7.01], [9.167, 8.962, 14.09], [0.908, 4.65, 6.487], [2.236, 4.066, 12.226], [3.743, 7.98, 12.299], [0.64, 10.018, 6.504], [0.274, 8.526, 6.013], [4.538, 0.976, 7.173], [0.582, 1.097, 9.928], [1.712, 7.989, 5.375], [8.621, 10.348, 12.056], [1.619, 3.87, 19.095], [2.912, 5.82, 20.95], [1.012, 2.145, 18.096], [10.885, 2.325, 20.743], [7.2, 5.279, 13.58], [2.913, 9.321, 20.953], [5.562, 2.055, 18.705], [5.973, 5.694, 18.501], [9.596, 1.471, 18.695], [2.068, 5.786, 18.625], [10.524, 5.983, 17.862], [4.378, 9.319, 22.35], [7.043, 0.576, 21.248], [8.158, 2.328, 20.951], [5.63, 5.826, 20.766], [7.043, 7.574, 21.249], [1.879, 0.618, 19.046], [5.673, 0.573, 22.723], [2.533, 2.511, 16.788], [8.489, 4.076, 22.767], [3.043, 9.518, 18.28], [6.506, 3.88, 19.128], [10.742, 1.188, 16.346], [8.155, 9.326, 20.954], [10.069, 3.735, 16.854], [4.378, 2.319, 22.35], [9.635, 2.325, 22.331], [10.927, 7.575, 22.698], [8.487, 0.577, 22.766], [10.884, 5.824, 20.743], [4.377, 5.82, 22.348], [5.63, 9.325, 20.767], [2.606, 10.109, 16.521], [2.202, 0.969, 15.141], [3.23, 7.569, 22.767], [8.414, 9.751, 17.481], [3.23, 4.07, 22.766], [5.674, 7.571, 22.724], [1.798, 0.57, 21.231], [2.301, 5.685, 16.638], [11.016, 6.44, 15.893], [1.798, 4.069, 21.228], [0.569, 7.848, 12.859], [3.23, 0.569, 22.771], [9.563, 2.682, 15.132], [9.635, 5.824, 22.331], [3.777, 4.162, 16.477], [4.647, 8.494, 17.399], [10.929, 4.071, 22.699], [2.205, 7.731, 19.045], [10.926, 0.574, 22.699], [5.674, 4.073, 22.725], [6.697, 7.564, 19.028], [5.631, 2.326, 20.768], [7.1, 0.765, 19.01], [5.907, 2.519, 13.504], [6.278, 9.362, 18.117], [10.865, 8.327, 16.166], [2.913, 2.318, 20.953], [7.238, 5.624, 15.495], [1.798, 7.571, 21.229], [9.634, 9.324, 22.331], [6.445, 1.797, 15.269], [8.157, 5.825, 20.952], [9.203, 3.546, 13.355], [8.396, 1.037, 15.067], [8.488, 7.574, 22.765], [7.043, 4.075, 21.249], [10.883, 9.324, 20.743], [4.644, 0.258, 18.698], [0.812, -0.19, 14.25], [7.64, 3.399, 15.623], [5.264, 2.596, 16.816], [9.263, 4.009, 19.331], [10.716, 9.126, 13.511], [5.505, 5.264, 16.517], [6.624, 9.311, 13.467], [6.607, 7.538, 15.637], [8.553, 0.458, 18.397], [5.399, 8.921, 15.012], [9.355, 2.564, 19.74], [8.293, 5.155, 11.278], [0.923, 5.274, 14.197], [4.488, 1.883, 13.043], [3.986, 5.046, 18.477], [7.956, 5.471, 17.531], [9.458, 5.483, 13.069], [1.17, 2.708, 14.351], [9.708, 9.932, 15.849], [6.906, 3.775, 12.132], [4.021, 1.089, 14.32], [2.751, 6.697, 12.224]]}, "run_times": ["melt and quench of 2 cells with the learned potential PET-MAD, 64 runs (164 atoms): 2,131 to 5,766 s each on 4 vCPUs (AMD EPYC, Intel Xeon).", "r²SCAN relaxation, 128 runs (164 atoms): 101 to 643 s each on 16 vCPUs (AMD EPYC, Intel Xeon).", "HSE06 single point, 4 runs (164 atoms): 531 to 794 s each on 16 vCPUs (AMD EPYC, Intel Xeon)."]}